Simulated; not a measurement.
{"material": "amorphous Hf₅₂Ti₄₈ oxide", "family": "amorphous high-κ oxides", "design": {"base": "Hf", "second": "Ti", "second_percent": 48, "third": null, "third_percent": 0, "fourth": null, "fourth_percent": 0, "nitrogen": 0}, "nominal_atomic_percent": {"Hf": 17.33, "O": 66.67, "Ti": 16.0}, "method": "One cell of this glass, which learned potentials quenched from the melt and DFT then relaxed. One cell's values scatter about the glass's. Springs kept the hot anions from pairing. So fast a quench leaves more disorder than a real glass has, and the composition may really crystallise or unmix. VASP then calculated the cells in r²SCAN+rVV10 at one k-point, without spin. A cell counts as relaxed if no force is over 0.15 eV/Å. A learned potential proposes how the ions follow a strain or a field, and directions in which it slides are pinned. That can leave one cell's modulus a fifth too high. The moduli are Voigt's averages, an upper bound. Neighbours are counted within 1.32 times the cation's usual distance to its three nearest anions, and their means are over the cations. The mean bond length averages each kind of bond's median. The formation energy is from the elements' crystals and molecules, whose runs had their own cutoff and k-meshes, with no correction. The electrons' responses are plain r²SCAN's. The spectrum is of independent electrons on a finer mesh, with the empty bands raised by HSE06's shift. Tauc's line is fitted where α is 30,000 to 200,000 per cm, and no gap is given where it ends well below the cells' lowest transitions. The index is at 633 nm, from ε∞ in a finite field, with that spectrum's dispersion.", "check_against_measurements": {"summary": "Against measurements on dense films and bulk glasses of oxides and oxynitrides, this method's mean error, and its root-mean-square error in a change, were: density 1% low and 5% (45 cases); Young's modulus 18% low and 21% (29 cases); index 1% high and 3% (34 cases); dielectric constant κ 3% low and 37% (76 cases); Tauc gap 13% low and 23% (31 cases, and 1 with no value). Over amorphous materials of all sorts, they were 1% high and 2% for 50 bond lengths, and 1% high and 13% for 53 coordination numbers. No formation energy or thermal conductivity was compared.", "properties": {"density": {"bar": "met", "least_change_taken_as_resolved": "12%"}, "Young's modulus": {"bar": "missed, with an error in a change of 21% (23% among films), against a bar of 11% and 64% for predicting no change", "least_change_taken_as_resolved": "26%"}, "refractive index": {"bar": "missed, with an error in a change of 4.1% among films, against a bar of 3.5% and 19% for predicting no change", "least_change_taken_as_resolved": "7%"}, "dielectric constant κ": {"bar": "missed, with an error in a change of 37% (45% among films), against a bar of 15% and 90% for predicting no change", "least_change_taken_as_resolved": "57%"}, "Tauc gap": {"bar": "missed, with an error in a change of 23%, against a bar of 9% and 39% for predicting no change", "least_change_taken_as_resolved": "26%"}, "mean bond length": {"bar": "missed, with an error in a change of 2.7% among films, against a bar of 2% and 22% for predicting no change", "least_change_taken_as_resolved": "4%"}, "mean coordination number": {"bar": "missed, with an error in a change of 13% (15% among films), against a bar of 10% and 69% for predicting no change", "least_change_taken_as_resolved": "17%"}}}, "atoms_in_the_cell": {"Hf": 17, "O": 66, "Ti": 16}, "density_g_per_cm3": 7.082, "youngs_modulus_gpa": 112.913, "mean_coordination": 6.121, "mean_bond_length_angstrom": 2.03, "formation_energy_ev_per_atom": -3.518, "static_dielectric_constant": 25.34, "refractive_index": 2.283, "tauc_gap_ev": 4.152, "bulk_modulus_gpa": 112.75, "shear_modulus_gpa": 42.35, "electronic_dielectric_constant": 4.976, "hse06_gap_between_levels_at_gamma_ev": 4.331, "failures": [], "structure_from_the_learned_potential": {"cubic_cell_side_angstrom": 10.459, "positions_angstrom": {"Hf": [[3.418, 2.841, 5.111], [2.78, 2.954, 8.281], [9.4, 2.468, 2.554], [1.443, 0.107, 3.618], [8.626, 5.019, 4.697], [4.774, 0.805, 10.153], [8.703, 9.002, 8.13], [1.366, 0.248, 10.106], [9.783, 2.984, 9.887], [4.477, 5.528, 0.154], [7.231, 2.845, 7.97], [1.65, 10.087, 6.793], [1.934, 5.335, 5.957], [10.072, 2.641, 6.077], [2.574, 2.604, 1.632], [2.345, 7.638, 9.148], [10.273, 5.633, 8.342]], "O": [[3.596, 4.342, 9.432], [9.071, 8.912, 10.337], [3.884, 6.628, 5.634], [2.635, 1.866, 3.541], [9.018, 7.017, 4.675], [9.236, 2.212, 7.921], [2.639, 9.373, 5.02], [10.069, 0.658, 3.064], [1.615, 6.466, 7.566], [6.625, 2.371, 9.932], [7.997, 3.56, 5.992], [0.762, 6.388, 2.06], [3.157, 4.588, 1.621], [0.572, 3.027, 1.336], [3.451, 1.136, 6.222], [9.261, 7.908, 2.283], [10.274, 4.896, 6.334], [3.02, 8.982, 7.793], [5.345, 10.016, 8.568], [5.93, 4.487, 1.399], [6.87, 8.046, 8.736], [1.423, 8.769, 2.684], [8.498, 3.662, 0.895], [0.092, 9.149, 4.73], [6.481, 1.509, 6.603], [8.543, 4.441, 8.708], [3.46, 7.26, 3.062], [5.753, 8.283, 3.861], [0.675, 0.965, 5.535], [0.837, 3.839, 8.951], [4.26, 6.965, 8.902], [4.081, 9.718, 2.65], [8.338, 9.588, 6.289], [6.709, 7.114, 1.74], [1.239, 8.746, 0.164], [6.659, 5.772, 4.671], [1.659, 3.218, 6.37], [8.876, 6.944, 7.757], [10.036, 3.568, 4.144], [7.875, 1.315, 1.672], [3.197, 7.1, 0.631], [6.21, 4.544, 7.537], [6.23, 10.098, 0.873], [5.057, 9.222, 6.201], [5.328, 3.464, 4.994], [2.798, 1.893, 10.205], [0.792, 6.49, 9.86], [6.407, 5.751, 9.907], [4.561, 1.885, 8.379], [1.303, 6.519, 4.477], [8.593, 1.46, 4.943], [8.362, 5.57, 2.758], [5.904, 0.923, 3.924], [9.951, 1.031, 10.392], [7.824, 0.211, 8.997], [1.843, 0.571, 1.605], [1.659, 1.091, 8.225], [2.662, 4.489, 4.142], [7.492, 3.19, 3.284], [6.095, 6.82, 6.909], [7.746, 9.406, 3.442], [3.686, 4.324, 6.696], [3.425, 9.757, 10.411], [8.929, 6.275, 0.015], [0.299, 9.258, 8.052], [4.818, 2.021, 1.416]], "Ti": [[7.44, 7.381, 3.364], [7.194, 6.138, 8.33], [6.829, 2.301, 4.739], [5.017, 0.489, 6.994], [10.162, 7.473, 0.695], [2.347, 5.841, 2.798], [7.584, 5.577, 1.098], [5.929, 9.955, 2.791], [2.913, 8.722, 1.576], [8.929, 10.123, 4.677], [6.564, 2.757, 1.307], [0.071, 7.602, 3.639], [4.059, 8.208, 4.688], [5.361, 5.331, 5.988], [8.121, 10.439, 0.248], [5.181, 8.231, 7.887]]}}, "structure_relaxed_by_dft": {"cubic_cell_side_angstrom": 10.442, "positions_angstrom": {"Hf": [[3.411, 2.829, 5.097], [2.769, 2.961, 8.266], [9.374, 2.465, 2.537], [1.45, 0.122, 3.596], [8.622, 5.031, 4.715], [4.734, 0.779, 10.11], [8.7, 8.985, 8.126], [1.334, 0.238, 10.072], [9.783, 2.989, 9.877], [4.473, 5.523, 0.175], [7.25, 2.838, 7.96], [1.658, 10.08, 6.766], [1.95, 5.341, 5.939], [10.064, 2.635, 6.056], [2.576, 2.594, 1.606], [2.345, 7.646, 9.135], [10.277, 5.615, 8.305]], "O": [[3.631, 4.31, 9.438], [9.05, 8.897, 10.321], [3.876, 6.612, 5.632], [2.619, 1.882, 3.52], [8.992, 7.034, 4.679], [9.244, 2.203, 7.907], [2.641, 9.371, 4.984], [10.051, 0.658, 3.052], [1.633, 6.45, 7.559], [6.597, 2.351, 9.907], [7.991, 3.55, 5.989], [0.746, 6.374, 2.055], [3.16, 4.578, 1.624], [0.568, 3.025, 1.315], [3.441, 1.111, 6.185], [9.238, 7.894, 2.288], [10.263, 4.889, 6.311], [3.031, 8.935, 7.733], [5.334, 10.003, 8.54], [5.917, 4.463, 1.41], [6.867, 8.04, 8.725], [1.423, 8.748, 2.682], [8.473, 3.642, 0.893], [0.093, 9.15, 4.721], [6.488, 1.506, 6.605], [8.554, 4.431, 8.71], [3.466, 7.241, 3.068], [5.733, 8.305, 3.85], [0.695, 0.97, 5.506], [0.862, 3.838, 8.934], [4.259, 6.962, 8.917], [4.074, 9.714, 2.609], [8.344, 9.573, 6.28], [6.678, 7.073, 1.765], [1.219, 8.728, 0.183], [6.655, 5.781, 4.682], [1.673, 3.219, 6.342], [8.874, 6.936, 7.761], [10.004, 3.555, 4.132], [7.829, 1.295, 1.686], [3.171, 7.082, 0.641], [6.225, 4.538, 7.531], [6.191, 10.082, 0.844], [5.064, 9.202, 6.187], [5.325, 3.471, 5.004], [2.779, 1.868, 10.171], [0.783, 6.492, 9.832], [6.401, 5.732, 9.911], [4.536, 1.867, 8.351], [1.299, 6.513, 4.469], [8.587, 1.463, 4.942], [8.368, 5.548, 2.774], [5.856, 0.936, 3.953], [9.918, 1.04, 10.389], [7.806, 0.212, 8.98], [1.84, 0.561, 1.585], [1.664, 1.09, 8.192], [2.686, 4.492, 4.139], [7.462, 3.164, 3.27], [6.08, 6.813, 6.917], [7.719, 9.412, 3.42], [3.692, 4.307, 6.693], [3.381, 9.705, 10.335], [8.892, 6.277, 0.031], [0.32, 9.259, 8.075], [4.779, 1.999, 1.406]], "Ti": [[7.414, 7.37, 3.376], [7.187, 6.14, 8.344], [6.814, 2.314, 4.744], [5.013, 0.493, 6.964], [10.158, 7.452, 0.7], [2.35, 5.832, 2.798], [7.586, 5.539, 1.115], [5.921, 9.977, 2.783], [2.898, 8.702, 1.566], [8.911, 10.119, 4.659], [6.519, 2.727, 1.298], [0.065, 7.6, 3.64], [4.058, 8.201, 4.69], [5.353, 5.314, 6.006], [8.089, 10.413, 0.25], [5.159, 8.219, 7.871]]}}, "run_times": ["melt and quench on the learned potential PET-MAD-S 1.6 (with VASP's single points, to correct its pressure), 6 runs (99 to 102 atoms): 5,381 to 8,216 s each on 4 vCPUs (AMD EPYC, Intel Xeon).", "r²SCAN+rVV10 relaxation in VASP, 6 runs (99 to 102 atoms): 677 to 2,479 s each on 16 vCPUs (AMD EPYC, Intel Xeon).", "r²SCAN response to a field in VASP, 4 runs (99 to 102 atoms): 1,191 to 2,645 s each on 16 vCPUs (AMD EPYC, Intel Xeon).", "r²SCAN+rVV10 force constants in VASP, 4 runs (99 to 102 atoms): 736 to 1,477 s each on 16 vCPUs (AMD EPYC, Intel Xeon).", "r²SCAN+rVV10 elastic constants in VASP, 5 runs (99 to 102 atoms): 1,057 to 3,482 s each on 16 vCPUs (AMD EPYC, Intel Xeon).", "HSE06 levels in VASP, 4 runs (99 to 102 atoms): 212 to 392 s each on 16 vCPUs (AMD EPYC, Intel Xeon).", "r²SCAN optical spectrum in VASP, 4 runs (99 to 102 atoms): 498 to 1,059 s each on 16 vCPUs (AMD EPYC, Intel Xeon).", "r²SCAN+rVV10 elastic constants in VASP, with no result: 1,306 s on 16 vCPUs (AMD EPYC)."]}